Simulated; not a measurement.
{"formula": "K2Cu2HfS4", "space_group": "C2/m", "property": "refractive index and optical absorption", "method": {"name": "r²SCAN by independent particles, moved to HSE06's gap, without excitons, local fields, phonons or spin–orbit coupling", "program": "dft", "known_error": "In our tests on 54 crystals with direct gaps over 1.2 eV, it missed the refractive index measured below the gap by 3% on average, while Abbe numbers were about a quarter too high, and absorption near the edge was often only half the measured."}, "notes": ["The onsets share the error of HSE06's gap. In our tests on nine compounds of Cu with an early transition metal, HSE06 was usually too wide, by 0.3 eV on average, and in two such oxides of Ag it was within 0.25.", "The remaining notes are on the crystal's structure and ground state.", "r²SCAN puts Cu's and Ag's filled d levels too high, so such a compound's gap is typically 0.6 to 1.1 eV too narrow, and can close."], "caution": "Some of these results are doubtful; see the notes after them.", "structure": {"cell": {"a": 13.888, "b": 3.781, "c": 7.462, "beta": 109.17}, "sites": [["K", "4i", 0.1361, 0, 0.5627], ["Cu", "4i", 0.3191, 0, 0.0132], ["Hf", "2a", 0, 0, 0], ["S", "4i", 0.1937, 0, 0.1769], ["S", "4i", 0.4825, 0, 0.225]], "relaxed_in": "r²SCAN", "starting_structure": "a calculated one, made by putting other elements into a structure from the Materials Project or the Crystallography Open Database and relaxing it with the learned potential PET-OMat"}, "values": {"refractive_index_at_long_wavelengths": 2.51, "electronic_permittivity": 6.32, "refractive_index_at_589_nm": 2.77, "refractive_index_at_589_nm_by_polarisation": {"perpendicular to the ab plane": 2.44, "along b": 2.81, "along a": 3.03}, "birefringence_at_long_wavelengths": 0.377, "birefringence_at_589_nm": 0.592, "abbe_number": null, "onset_of_direct_absorption_at_1_per_μm_eV": 1.86, "onset_above_band_gap_eV": 0.9, "onset_of_direct_absorption_at_10_per_μm_eV": 2.83, "direct_absorption_at_589_nm_per_μm": 3.4, "efficiency_of_an_ideal_solar_cell_0.5_μm_thick_by_direct_absorption_percent": 16.0}, "ground_state": {"method": "r²SCAN", "program": "dft", "energy_above_hull_meV_per_atom": 0, "magnetic_order": "none"}, "notes_on_the_results": {"notes": ["Every transition is moved up by 0.68 eV, which makes the least direct gap 0.96 eV, as in HSE06. That is also its band gap.", "The transition across r²SCAN's least direct gap, at Γ, is forbidden or nearly so: its Kane energy 2|p|²/m is under 0.01 eV. The first transition at that point whose mean Kane energy is 1 eV or more lies 2.11 eV higher.", "Direct absorption that is under 1 per μm, but can still matter in a thick piece, begins at the least direct gap of 0.96 eV.", "Some polarisation reaches 1 per μm at 1.28 eV, and at 1.96 eV all of them do, a spread of 0.68 eV. The first polarisation lies along b and the last at 4° from c, 90° apart. In between, the strongest absorption falls back to 0.75 per μm, at 1.51 eV.", "Up to 8 eV, the mean ε₂, smoothed by 0.1 eV, has peaks of 0.79 at 2.1 eV, 7.2 at 3.1 eV and 6.2 at 6.0 eV.", "Light of 589 nm lies above the direct gap, so the index there is the real part of a complex one, which we haven't tested and which can change fast with the wavelength. The mean index rises by 0.2030 from 656 to 486 nm, for an Abbe number of 8.7, which doesn't count, since the crystal absorbs at or near those wavelengths.", "Sunlight (AM1.5G) offers 50.2 mA/cm² above the band gap of 0.96 eV, of which a film 500 nm thick on a mirror, with no reflection at its front, absorbs 26.4. With only the radiative loss of a perfect absorber with that gap, a film's efficiency would be 16.0%. That is as uncertain as the absorption near the edge.", "The shift exceeds the gap that it corrects, so the strength of the absorption near the edge is uncertain."]}, "run_times": {"this_property": ["HSE06 single point with band energies, 2 runs (9 atoms, 96 k-points): 13 s (bands at 3 k-points) and 13 s (bands at 5 k-points) on 16 vCPUs (AMD EPYC).", "HSE06 single point (9 atoms, 96 k-points): 15 s on 16 vCPUs (AMD EPYC).", "r²SCAN single point with independent-particle optics (9 atoms, 200 k-points, 100-point k-mesh for the optics, 94 bands, k·p interpolation between the k-points): 70 s on 4 vCPUs (Intel Xeon).", "r²SCAN single point with independent-particle optics (9 atoms, 200 k-points, 1 k-point for the optics, 17 empty bands): 38 s on 4 vCPUs (Intel Xeon).", "Together these used 18 vCPU-minutes."]}}